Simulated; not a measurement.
{"material": "monolayer HfSe₂ on PtTe", "family": "contacts to monolayer semiconductors", "design": {"channel": "HfSe2", "contact": "PtTe", "face": null}, "system": "monolayer HfSe₂ on PtTe", "channel": "HfSe₂", "contact": "PtTe", "contact_structure": "rhombohedral", "contact_face": "(0001)", "method": "One unstrained sheet on a slab of the contact, relaxed in r²SCAN+rVV10 by our DFT code, with 0.1 eV of Gaussian smearing, from a structure that the learned potential PET-MAD had chosen and relaxed. The free sheet's HSE06 band edges, with spin–orbit shifts from r²SCAN in VASP, are placed by the electrostatic potential at the sheet's innermost atoms. The values are the cells' weighted mean.", "check_against_measurements": {"summary": "Against published spectra of 18 monolayers on clean conductors (such as those of Bruix et al.), hole barriers were 0.20 eV off (root mean square, and 0.64 at worst), and the change from one channel to another 0.13 eV off, while three monolayer transistors' electron barriers (Xing et al. and Liu et al.) were 0.16 to 0.63 eV under the calculated ones. The change from one contact to another is much less sure: in those spectra it was 0.23 eV off, no better than predicting no change (0.20), and in devices, mostly of thicker flakes that were calculated as one sheet, it was 0.34 eV off against 0.42, a gain that rests on one laboratory's series, with only 5 of 14 large calculated changes measured at half their size or more. One more measured contact gave no result, as its relaxation didn't settle. A later comparison, with one spectrum each of MoSSe, WSSe, PtTe₂, phosphorene, arsenene and PbI₂ (such as that of Sakano et al.), was worse: their hole barriers were 0.38 eV off (0.73 for phosphorene), and a change of channel 0.41 eV, against 0.73 for predicting none. Beyond those, only the dichalcogenides of Mo and W, PtSe₂, InSe and GaSe were compared. The other properties, the metallic compounds and most of the other contacts weren't.", "properties": {"electron barrier": {"bar": "missed, with an error of 0.23 eV in a change of contact in spectra, against 0.20 for predicting no change, though it met the bar in devices and, over all the spectra, for a change of channel", "least_change_taken_as_resolved": "0.45 eV"}, "hole barrier": {"bar": "missed, with an error of 0.23 eV in a change of contact in spectra, against 0.20 for predicting no change, though it met the bar in devices and, over all the spectra, for a change of channel", "least_change_taken_as_resolved": "0.45 eV"}}, "failed": {"a barrier's change between two contacts, against spectra": "an error in a change of 0.23 eV, against a bar of 0.40 and 0.20 for predicting no change, though it beat that against devices"}}, "limits": "This is an ideal, clean and static contact to an undoped sheet, unlike a metal that is evaporated straight onto one. The free sheet's edges are moved rigidly, which leaves out the contact's screening of the gap and the mixing of their states. Barriers read from transistors can be far lower. Only pure Fe, Co and Ni have spin, and no charge density wave is looked for, though a contact's free top layer can relax into one. The sheet can shift one thin slab's work function by up to about 0.3 eV.", "definitions": "The electron barrier is the sheet's conduction edge less the Fermi level, and the hole barrier the Fermi level less its valence edge. The spacing is between the two facing planes of atoms. The work of separation parts the two without letting either relax.", "free_sheet": {"structure": "1T", "lattice_A": [3.754, 3.754], "ionisation_energy_eV": 5.908, "electron_affinity_eV": 4.772}, "values": {"electron_barrier_eV": 0.265, "hole_barrier_eV": 0.871, "work_function_of_slab_underside_eV": 4.742, "vacuum_level_change_on_adding_sheet_eV": 0.274, "rigid_work_of_separation_J_per_m2": 0.293, "spacing_between_outer_planes_A": 3.45}, "cells": [{"contact_thickness": "2 layers", "contact_strains": [-0.0136, -0.0136], "area_A2": 158.7, "weight": 1, "values": {"electron_barrier_eV": 0.265, "hole_barrier_eV": 0.871, "work_function_of_slab_underside_eV": 4.742, "vacuum_level_change_on_adding_sheet_eV": 0.274, "rigid_work_of_separation_J_per_m2": 0.293, "spacing_between_outer_planes_A": 3.45}, "largest_force_eV_per_A": 0.006, "structure_from_learned_potential": {"cell_A": [[-9.386, -9.754, 0.0], [3.754, -13.006, 0.0], [0.0, 0.0, 31.62]], "symbols": ["Hf", "Se", "Se", "Hf", "Se", "Se", "Hf", "Se", "Se", "Hf", "Se", "Se", "Hf", "Se", "Se", "Hf", "Se", "Se", "Hf", "Se", "Se", "Hf", "Se", "Se", "Hf", "Se", "Se", "Hf", "Se", "Se", "Hf", "Se", "Se", "Hf", "Se", "Se", "Hf", "Se", "Se", "Te", "Te", "Te", "Te", "Te", "Te", "Te", "Te", "Te", "Te", "Te", "Te", "Pt", "Pt", "Pt", "Pt", "Pt", "Pt", "Pt", "Pt", "Pt", "Pt", "Pt", "Pt", "Pt", "Pt", "Pt", "Pt", "Pt", "Pt", "Pt", "Pt", "Pt", "Pt", "Pt", "Pt", "Te", "Te", "Te", "Te", "Te", "Te", "Te", "Te", "Te", "Te", "Te", "Te", "Te", "Te", "Te", "Te", "Te", "Te", "Te", "Te", "Te", "Te", "Te", "Te", "Pt", "Pt", "Pt", "Pt", "Pt", "Pt", "Pt", "Pt", "Pt", "Pt", "Pt", "Pt", "Pt", "Pt", "Pt", "Pt", "Pt", "Pt", "Pt", "Pt", "Pt", "Pt", "Pt", "Pt", "Te", "Te", "Te", "Te", "Te", "Te", "Te", "Te", "Te", "Te", "Te", "Te"], "positions_A": [[-7.597, -34.514, 23.03], [-7.599, -32.359, 24.609], [-5.73, -33.418, 21.487], [-9.471, -31.254, 23.065], [-9.474, -29.08, 24.608], [-7.581, -30.172, 21.537], [-11.332, -28.001, 23.027], [-11.337, -25.827, 24.564], [-9.427, -26.926, 21.487], [-5.712, -31.273, 23.081], [-5.69, -29.091, 24.62], [-3.849, -30.199, 21.498], [-7.573, -28.007, 23.08], [-7.577, -25.81, 24.586], [-5.697, -26.951, 21.495], [-9.454, -24.752, 23.016], [-9.461, -22.587, 24.569], [-7.575, -23.678, 21.448], [-3.821, -28.023, 23.045], [-3.824, -25.834, 24.572], [-1.96, -26.942, 21.451], [-5.698, -24.76, 23.016], [-5.702, -22.585, 24.556], [-3.827, -23.675, 21.437], [-7.588, -21.513, 23.014], [-7.562, -19.357, 24.587], [-5.718, -20.427, 21.441], [-1.959, -24.76, 23.007], [-1.978, -22.597, 24.572], [-0.084, -23.649, 21.478], [-3.832, -21.504, 23.001], [-3.826, -19.344, 24.563], [-1.936, -20.405, 21.472], [-5.704, -18.268, 23.016], [-5.686, -16.098, 24.57], [-3.82, -17.181, 21.446], [-3.828, -15.008, 23.002], [-3.843, -12.843, 24.562], [-1.95, -13.911, 21.445], [-0.005, 0.014, 18.072], [-4.714, -4.893, 18.073], [-0.976, -3.772, 18.054], [-5.629, -8.701, 18.063], [-1.872, -7.586, 18.025], [1.877, -6.464, 18.061], [-6.588, -12.451, 18.083], [-2.792, -11.386, 18.081], [0.973, -10.267, 18.059], [-3.757, -15.162, 18.114], [-0.002, -14.077, 18.09], [-4.679, -18.961, 18.081], [3.153, -10.825, 16.771], [-1.572, -15.709, 16.818], [-1.58, -1.599, 16.778], [-6.256, -6.528, 16.784], [-2.524, -5.414, 16.776], [1.227, -4.308, 16.784], [-7.211, -10.303, 16.772], [-3.437, -9.234, 16.781], [0.334, -8.108, 16.773], [-4.386, -13.004, 16.817], [-0.602, -11.906, 16.797], [-5.307, -16.788, 16.808], [0.604, -2.154, 15.26], [-4.068, -7.059, 15.269], [-0.324, -5.943, 15.267], [-5.008, -10.848, 15.278], [-1.235, -9.744, 15.274], [2.522, -8.649, 15.272], [-5.952, -14.618, 15.299], [-2.187, -13.536, 15.31], [1.572, -12.44, 15.265], [-3.124, -17.341, 15.299], [-3.146, -3.238, 15.282], [-7.815, -8.132, 15.255], [-0.004, 0.011, 13.964], [-4.696, -4.88, 13.996], [-0.961, -3.781, 13.978], [-5.624, -8.684, 13.974], [-1.873, -7.583, 13.977], [1.877, -6.482, 13.991], [-6.58, -12.462, 13.99], [-2.807, -11.377, 14.001], [0.954, -10.271, 13.979], [-3.753, -15.164, 14.022], [-0.007, -14.072, 13.998], [-4.678, -18.957, 13.985], [3.129, -10.838, 11.094], [-1.564, -15.715, 11.094], [-1.564, -1.626, 11.094], [-6.257, -6.503, 11.094], [-2.503, -5.419, 11.094], [1.252, -4.335, 11.094], [-7.196, -10.296, 11.094], [-3.442, -9.212, 11.094], [0.313, -8.129, 11.094], [-4.38, -13.006, 11.094], [-0.626, -11.922, 11.094], [-5.319, -16.799, 11.094], [-6.883, -18.425, 9.797], [-2.19, -13.548, 9.797], [1.564, -12.464, 9.797], [-3.129, -17.341, 9.797], [-3.129, -3.252, 9.797], [0.626, -2.168, 9.797], [-7.822, -8.129, 9.797], [-4.067, -7.045, 9.797], [-0.313, -5.961, 9.797], [-5.006, -10.838, 9.797], [-1.252, -9.754, 9.797], [-5.945, -14.632, 9.797], [0.0, 0.0, 8.282], [-4.693, -4.877, 8.282], [-0.939, -3.793, 8.282], [-5.632, -8.671, 8.282], [-1.877, -7.587, 8.282], [1.877, -6.503, 8.282], [-6.57, -12.464, 8.282], [-2.816, -11.38, 8.282], [0.939, -10.296, 8.282], [-3.754, -15.174, 8.282], [0.0, -14.09, 8.282], [-4.693, -18.967, 8.282], [3.129, -10.838, 7.0], [-1.564, -15.715, 7.0], [-1.564, -1.626, 7.0], [-6.257, -6.503, 7.0], [-2.503, -5.419, 7.0], [1.252, -4.335, 7.0], [-7.196, -10.296, 7.0], [-3.442, -9.212, 7.0], [0.313, -8.129, 7.0], [-4.38, -13.006, 7.0], [-0.626, -11.922, 7.0], [-5.319, -16.799, 7.0]]}, "structure_after_dft": {"cell_A": [[-9.386, -9.754, 0.0], [3.754, -13.006, 0.0], [0.0, 0.0, 31.62]], "symbols": ["Hf", "Se", "Se", "Hf", "Se", "Se", "Hf", "Se", "Se", "Hf", "Se", "Se", "Hf", "Se", "Se", "Hf", "Se", "Se", "Hf", "Se", "Se", "Hf", "Se", "Se", "Hf", "Se", "Se", "Hf", "Se", "Se", "Hf", "Se", "Se", "Hf", "Se", "Se", "Hf", "Se", "Se", "Te", "Te", "Te", "Te", "Te", "Te", "Te", "Te", "Te", "Te", "Te", "Te", "Pt", "Pt", "Pt", "Pt", "Pt", "Pt", "Pt", "Pt", "Pt", "Pt", "Pt", "Pt", "Pt", "Pt", "Pt", "Pt", "Pt", "Pt", "Pt", "Pt", "Pt", "Pt", "Pt", "Pt", "Te", "Te", "Te", "Te", "Te", "Te", "Te", "Te", "Te", "Te", "Te", "Te", "Te", "Te", "Te", "Te", "Te", "Te", "Te", "Te", "Te", "Te", "Te", "Te", "Pt", "Pt", "Pt", "Pt", "Pt", "Pt", "Pt", "Pt", "Pt", "Pt", "Pt", "Pt", "Pt", "Pt", "Pt", "Pt", "Pt", "Pt", "Pt", "Pt", "Pt", "Pt", "Pt", "Pt", "Te", "Te", "Te", "Te", "Te", "Te", "Te", "Te", "Te", "Te", "Te", "Te"], "positions_A": [[-7.593, -34.511, 23.004], [-7.595, -32.357, 24.578], [-5.723, -33.42, 21.451], [-9.467, -31.254, 23.026], [-9.471, -29.083, 24.577], [-7.582, -30.173, 21.489], [-11.333, -28.002, 23.002], [-11.337, -25.831, 24.545], [-9.439, -26.926, 21.451], [-5.71, -31.268, 23.038], [-5.694, -29.093, 24.586], [-3.842, -30.192, 21.46], [-7.575, -28.006, 23.036], [-7.576, -25.82, 24.559], [-5.699, -26.944, 21.457], [-9.455, -24.753, 22.991], [-9.46, -22.592, 24.547], [-7.579, -23.676, 21.418], [-3.822, -28.019, 23.014], [-3.824, -25.836, 24.55], [-1.958, -26.936, 21.426], [-5.7, -24.758, 22.986], [-5.703, -22.589, 24.537], [-3.826, -23.675, 21.412], [-7.586, -21.51, 22.986], [-7.571, -19.357, 24.56], [-5.713, -20.424, 21.415], [-1.956, -24.758, 22.987], [-1.972, -22.593, 24.551], [-0.081, -23.656, 21.445], [-3.83, -21.504, 22.977], [-3.83, -19.344, 24.544], [-1.94, -20.41, 21.44], [-5.705, -18.264, 22.993], [-5.691, -16.096, 24.551], [-3.824, -17.178, 21.424], [-3.827, -15.006, 22.983], [-3.838, -12.843, 24.544], [-1.951, -13.912, 21.422], [-0.002, 0.01, 17.999], [-4.71, -4.891, 17.986], [-0.966, -3.771, 17.97], [-5.636, -8.698, 17.984], [-1.874, -7.591, 17.943], [1.881, -6.476, 17.974], [-6.586, -12.454, 18.003], [-2.8, -11.389, 17.994], [0.971, -10.281, 17.977], [-3.755, -15.168, 18.026], [0.001, -14.078, 18.008], [-4.681, -18.969, 18.001], [3.151, -10.833, 16.7], [-1.567, -15.708, 16.741], [-1.574, -1.598, 16.706], [-6.257, -6.524, 16.711], [-2.516, -5.412, 16.708], [1.235, -4.315, 16.712], [-7.211, -10.303, 16.701], [-3.445, -9.231, 16.71], [0.331, -8.119, 16.705], [-4.389, -13.008, 16.739], [-0.61, -11.91, 16.721], [-5.305, -16.796, 16.732], [0.609, -2.162, 15.201], [-4.065, -7.055, 15.211], [-0.319, -5.953, 15.211], [-5.012, -10.849, 15.218], [-1.244, -9.748, 15.215], [2.519, -8.66, 15.212], [-5.95, -14.63, 15.234], [-2.191, -13.539, 15.242], [1.568, -12.444, 15.205], [-3.119, -17.343, 15.234], [-3.138, -3.239, 15.221], [-7.814, -8.134, 15.196], [-0.004, 0.006, 13.911], [-4.691, -4.878, 13.93], [-0.954, -3.79, 13.916], [-5.623, -8.681, 13.916], [-1.874, -7.585, 13.912], [1.877, -6.494, 13.925], [-6.578, -12.47, 13.929], [-2.813, -11.38, 13.934], [0.945, -10.278, 13.917], [-3.753, -15.17, 13.953], [-0.007, -14.077, 13.935], [-4.68, -18.96, 13.925], [3.129, -10.838, 11.171], [-1.564, -15.715, 11.171], [-1.564, -1.626, 11.171], [-6.257, -6.503, 11.171], [-2.503, -5.419, 11.171], [1.252, -4.335, 11.171], [-7.196, -10.296, 11.171], [-3.442, -9.212, 11.171], [0.313, -8.129, 11.171], [-4.38, -13.006, 11.171], [-0.626, -11.922, 11.171], [-5.319, -16.799, 11.171], [-6.883, -18.425, 9.88], [-2.19, -13.548, 9.88], [1.564, -12.464, 9.88], [-3.129, -17.341, 9.88], [-3.129, -3.252, 9.88], [0.626, -2.168, 9.88], [-7.822, -8.129, 9.88], [-4.067, -7.045, 9.88], [-0.313, -5.961, 9.88], [-5.006, -10.838, 9.88], [-1.252, -9.754, 9.88], [-5.945, -14.632, 9.88], [0.0, 0.0, 8.387], [-4.693, -4.877, 8.387], [-0.939, -3.793, 8.387], [-5.632, -8.671, 8.387], [-1.877, -7.587, 8.387], [1.877, -6.503, 8.387], [-6.57, -12.464, 8.387], [-2.816, -11.38, 8.387], [0.939, -10.296, 8.387], [-3.754, -15.174, 8.387], [0.0, -14.09, 8.387], [-4.693, -18.967, 8.387], [3.129, -10.838, 7.106], [-1.564, -15.715, 7.106], [-1.564, -1.626, 7.106], [-6.257, -6.503, 7.106], [-2.503, -5.419, 7.106], [1.252, -4.335, 7.106], [-7.196, -10.296, 7.106], [-3.442, -9.212, 7.106], [0.313, -8.129, 7.106], [-4.38, -13.006, 7.106], [-0.626, -11.922, 7.106], [-5.319, -16.799, 7.106]]}}], "notes_on_the_results": {"notes": ["in the slab's own method the sheet's conduction edge lies at +0.10 eV from the Fermi level, so with 0.1 eV of smearing electrons enter that band and hold the Fermi level there; the electron barrier uses HSE06's edge with its spin–orbit shift, which lies at +0.17 eV from that one"]}, "run_times": ["starting structure from the learned potential PET-MAD (135 atoms): 55 s on 16 vCPUs (AMD EPYC).", "r²SCAN+rVV10 relaxation in our DFT code (135 atoms): 1,203 s on 60 vCPUs (AMD EPYC).", "r²SCAN+rVV10 single point in our DFT code (135 atoms): 437 s on 60 vCPUs (AMD EPYC).", "r²SCAN+rVV10 single points on the whole and its two parts in our DFT code (135 atoms): 375 s on 60 vCPUs (AMD EPYC)."]}